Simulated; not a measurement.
{"formula": "CaGeSi", "space_group": "R-3m", "property": "relaxed structure and formation energy", "method": {"name": "r²SCAN", "program": "dft", "known_error": "On alloys and other crystals with few anions or none in our tests, it missed measured formation enthalpies by 0.05 eV per atom and volumes by 1.5% on average. Its competing phases and elements may have used any of our builds. Put on one zero, their energies agreed within 0.13 meV per atom in nine of ten, but about one magnetic run in fifty ended in another state."}, "notes": ["A learned potential took the relaxation's first steps, and DFT finished it. No distortion of lower symmetry was looked for, except any that an order of spins or orbitals brings, so the crystal may be unstable against one.", "The hull is built from a list of measured and predicted phases of these elements, in the same method. Most of those were relaxed by a learned potential and then loosely by DFT, which in a few left the potential's cell as it was.", "The states at the Fermi level are averaged over about 0.1 eV.", "A label such as Ca1 counts that element's sites, in the structure's order.", "The formation energy is relative to fcc Ca, diamond Ge and diamond Si."], "values": {"formation_energy_eV_per_atom": -0.484, "energy_above_hull_meV_per_atom": 21, "cohesive_energy_eV_per_atom": 4.03, "band_gap_eV": 0.0, "states_at_fermi_level_per_eV_per_atom": 0.17, "unenhanced_sommerfeld_coefficient_mJ_per_K2_per_mol_of_atoms": 0.41, "density_g_per_cm3": 3.37, "volume_Å3_per_atom": 23.11, "magnetic_order": "none", "dimensions_of_bonding": 3, "is_polar": false, "nearest_neighbours_Å": {"Ge–Si": 2.47, "Ca–Ge": 3.09, "Ca–Si": 3.09}, "neighbours": {"Ca1": "6 Si at 3.09 Å, 2 Ge at 3.15 Å and 6 Ca at 3.90 Å", "Ca2": "6 Ge at 3.09 Å, 2 Si at 3.14 Å and 6 Ca at 3.90 Å", "Ge": "3 Si at 2.47 Å and 4 Ca (3 at 3.09 and 1 at 3.15 Å)", "Si": "3 Ge at 2.47 Å and 4 Ca (3 at 3.09 and 1 at 3.14 Å)"}, "shortest_distances_of_other_pairs_Å": {"Ge–Ge": 3.9, "Si–Si": 3.9}, "lowest_mixture_of_other_formulas": [{"formula": "CaGe", "space_group": "Cmcm", "share_of_atoms": 0.667, "formation_energy_eV_per_atom": -0.757, "structure_is_from": "the Materials Project"}, {"formula": "Si", "share_of_atoms": 0.333}], "energy_above_that_mixture_meV_per_atom": 21}, "structure": {"cell": {"a": 3.9, "c": 31.569}, "sites": [["Ca", "3a", 0, 0, 0], ["Ca", "3b", 0, 0, 0.5], ["Ge", "6c", 0, 0, 0.0998], ["Si", "6c", 0, 0, 0.4006]], "relaxed_in": "r²SCAN", "before_relaxation": {"source": "a calculated one from the Alexandria database", "space_group": "R-3m", "cell": {"a": 3.92, "c": 31.694}, "sites": [["Ca", "3a", 0, 0, 0], ["Ca", "3b", 0, 0, 0.5], ["Ge", "6c", 0, 0, 0.0998], ["Si", "6c", 0, 0, 0.4001]]}}, "notes_on_the_results": {"notes": ["Another structure of this formula, one from OQMD in space group R-3m too but with its atoms arranged differently, lies 11 meV per atom below the crystal. That structure has a formation energy of −0.495 eV per atom and 22.4 Å³ per atom, and is listed with 6 atoms in its primitive cell. On its own mesh of k-points, that structure's gap is zero in r²SCAN.", "No moments survive from a start with parallel spins.", "Its electrons could fill whole bands, but these overlap the next by at least 0.80 eV."]}, "run_times": {"relaxation_and_ground_state": ["The learned potential PET-MAD, first guess at the structure, which DFT may not use (6 atoms): 7 s on 4 vCPUs (AMD EPYC).", "r²SCAN single point, 4 runs (6 atoms): from 8 s (338 k-points, light settings) to 16 s (784 k-points) on 4 vCPUs (Intel Xeon), summing to 46 s.", "r²SCAN relaxation (6 atoms, 338 k-points, 6 steps): 24 s on 4 vCPUs (Intel Xeon).", "r²SCAN single point with band energies (6 atoms, 432 k-points, bands at 208 k-points): 21 s on 4 vCPUs (Intel Xeon).", "Together these used 6.5 vCPU-minutes."]}}